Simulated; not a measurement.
{"formula": "Ba4OF6", "space_group": "P4_2/nmc", "property": "elastic stiffness", "method": {"name": "r²SCAN, from the stresses under strains of about 1% with the atoms relaxed, at 0 K", "program": "dft", "known_error": "In our tests of r²SCAN on semiconductors and insulators without moments, the bulk modulus was typically 6% from the measured one (167 crystals), and the shear modulus 4%, mostly too high (57)."}, "notes": ["The constants are the independent ones, in Voigt's notation, with x along a and y in the plane of a and b.", "The first three moduli are a polycrystal's, as Hill's means of Reuss's and Voigt's bounds, and they give the sound speeds and the Debye temperature. The hydrostatic bulk modulus is a single crystal's, in the limit of zero pressure. The minimum conductivity is Cahill's estimate of what vibrations alone would carry in the same solid fully disordered, at high temperature, and isn't the crystal's.", "An elastically stable crystal can still have unstable vibrations.", "The remaining notes are on the crystal's structure and ground state.", "The gap of a halide in r²SCAN is typically 25 to 35% too narrow, by our tests."], "caution": "The crystal's structure or ground state is in some doubt; see the notes after the results.", "structure": {"origin_choice": 2, "cell": {"a": 8.701, "c": 6.255}, "sites": [["Ba", "8g", 0.25, 0.0037, 0.0441], ["O", "2a", 0.75, 0.25, 0.75], ["F", "4d", 0.25, 0.25, 0.2851], ["F", "8f", 0.5276, 0.4724, 0.25]], "relaxed_in": "r²SCAN", "starting_structure": "a calculated one from the Materials Project"}, "values": {"bulk_modulus_GPa": 56.6, "shear_modulus_GPa": 20.8, "young_modulus_GPa": 55.5, "poisson_ratio": 0.34, "elastically_stable": true, "elastic_constants_GPa": {"C11": 84.0, "C12": 39.7, "C13": 45.5, "C33": 80.2, "C44": 23.6, "C66": 18.4}, "density_g_per_cm3": 4.76, "hydrostatic_bulk_modulus_GPa": 56.6, "bulk_modulus_bounds_GPa": [56.6, 56.6], "shear_modulus_bounds_GPa": [20.5, 21.0], "universal_anisotropy_index": 0.1, "bulk_over_shear_modulus": 2.73, "young_moduli_along_x_y_z_GPa": [54.9, 54.9, 46.7], "linear_compressibilities_along_x_y_z_per_TPa": [6.0, 6.0, 5.66], "longitudinal_sound_speed_km_per_s": 4.21, "transverse_sound_speed_km_per_s": 2.09, "mean_sound_speed_km_per_s": 2.34, "debye_temperature_K": 251, "minimum_lattice_thermal_conductivity_W_per_m_K": 0.6}, "ground_state": {"method": "r²SCAN", "program": "dft", "energy_above_hull_meV_per_atom": 25, "magnetic_order": "none"}, "notes_on_the_results": {"notes": ["The remaining notes are on the crystal's structure and ground state.", "Learned potentials relaxed some other structures of this formula and put them higher, and DFT didn't calculate them, so one may still be lower."]}, "run_times": {"this_property": ["r²SCAN relaxation in a fixed cell for the elastic constants, 5 runs (22 atoms, 54 k-points): from 12 s (1 step) to 22 s (4 steps) on 16 vCPUs (AMD EPYC), summing to 87 s."]}}